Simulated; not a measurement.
{"formula": "Nb3Ni20B6", "space_group": "Fm-3m", "property": "optical response and colour of a metal", "method": {"name": "r²SCAN", "program": "dft", "known_error": "In our tests on 21 metals, its reflectance near 633 nm missed the measured one by 4 percentage points in the median, but by 19 to 28 in copper, TiN and AuAl₂, and in an earlier test by 38 in VN."}, "notes": ["The spectrum is that of independent particles, without local fields or spin–orbit coupling. The free electrons' damping isn't calculated, but taken as 0.1 eV. The transitions between bands are smeared by 0.1 eV, and their lifetimes, which would smooth peaks and dips, are left out.", "A reflectance is a flat surface's at normal incidence, and the colour is that of its mirror reflection in daylight. They and ε are means over polarisations. The film is free-standing and has that mean ε, and the sunlight is AM1.5G. The sphere is far smaller than the wavelength, and a value for a range is a mean over photon energy.", "The lowest plasmon is taken as the first energy at which ε₁ rises through zero with an ε₂ under 2, or under 5 if that zero is sharp. The strongest peak of energy loss can lie far higher. Over 8 eV ε₁ often grazes zero, so the plasmon can be many eV wide, and another zero could have counted. Its energy hasn't been tested against measurement."], "structure": {"cell": {"a": 10.501}, "sites": [["Nb", "4a", 0, 0, 0], ["Nb", "8c", 0.25, 0.25, 0.25], ["Ni", "32f", 0.3843, 0.3843, 0.3843], ["Ni", "48h", 0, 0.1718, 0.1718], ["B", "24e", 0.2669, 0, 0]], "relaxed_in": "r²SCAN", "starting_structure": "a calculated one from the Materials Project"}, "values": {"unscreened_plasma_energy_of_free_electrons_eV": 2.38, "lowest_plasmon_eV": 20.28, "interband_onset_eV": null, "reflectance_percent": {"450 nm": 56, "550 nm": 57, "633 nm": 63, "650 nm": 63}, "permittivity_at_633_nm": {"ε1": -3.3, "ε2": 33}, "interband_ε2": {"0.5 eV": 66, "0.75 eV": 51, "1 eV": 38, "1.25 eV": 37, "1.5 eV": 36, "2 eV": 31, "3 eV": 18, "5 eV": 8.7}, "plasmonic_quality_−ε1/ε2_at_633_nm": 0.1, "colour_CIELAB": {"L*": 81, "a*": 3, "b*": 2, "C*": 3}, "sunlight_absorbed_by_an_opaque_piece_percent": 40, "daylight_through_a_10_nm_film_percent": 17, "absorption_of_a_small_sphere_in_water_um2_per_um3": {"400 to 700 nm": 12, "700 to 1350 nm": 3.5}, "mean_interband_ε2_from_800_to_2500_nm": 44}, "ground_state": {"method": "r²SCAN", "program": "dft", "energy_above_hull_meV_per_atom": 0, "magnetic_order": "none"}, "notes_on_the_results": {"notes": ["The mean ε₁ first rises through zero at 0.39 eV, but with an ε₂ of 72 that is too damped to count as a plasmon. The lowest zero that is sharp, or has little loss, is the plasmon at 20.28 eV.", "The mean ε₂ of the transitions between bands is already over 1 at 0.3 eV, the lowest energy that is looked at, so no onset is given. A clear window, in which it stays under 1 just above the plasmon, is looked for only where the plasmon lies under 5 eV.", "The absorption of a small sphere of it in water has no strong, clear peak between 0.5 and 5 eV, but rises to 59 μm² per μm³ by 5 eV. The sphere's plasmon needs ε₁ near −3.5 and a small ε₂."]}, "run_times": {"this_property": ["r²SCAN single point with independent-particle optics (29 atoms, 6×6×6 k-mesh, 423 bands, k·p interpolation between the k-points): 6.2 min on 4 vCPUs (Intel Xeon)."]}}